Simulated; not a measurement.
{"formula": "CsSrScF6", "space_group": "Imma", "property": "refractive index and optical absorption", "method": {"name": "r²SCAN by independent particles, moved to HSE06's gap, without excitons, local fields, phonons or spin–orbit coupling", "program": "dft", "known_error": "In our tests on 54 crystals with direct gaps over 1.2 eV, it missed the refractive index measured below the gap by 3% on average, while Abbe numbers were about a quarter too high, and absorption near the edge was often only half the measured."}, "notes": ["The onsets rest on HSE06's gap, which is too narrow in such halides, and leave out excitons, which lower a real edge and so take back part of that error. In our tests on five, that gap lay from 1.5 eV under the measured edge of absorption to 0.3 above it.", "The remaining notes are on the crystal's structure and ground state.", "The gap of a halide in r²SCAN is typically 25 to 35% too narrow, by our tests."], "structure": {"cell": {"a": 7.801, "b": 8.119, "c": 10.629}, "sites": [["Cs", "4e", 0, 0.25, 0.6011], ["Sr", "4a", 0, 0, 0], ["Sc", "4c", 0.25, 0.25, 0.25], ["F", "4e", 0, 0.25, 0.194], ["F", "4e", 0, 0.25, 0.8877], ["F", "16j", 0.2277, 0.0766, 0.3818]], "relaxed_in": "r²SCAN", "starting_structure": "a calculated one from the Alexandria database"}, "values": {"refractive_index_at_long_wavelengths": 1.46, "electronic_permittivity": 2.12, "refractive_index_at_589_nm": 1.46, "refractive_index_at_589_nm_by_polarisation": {"along a": 1.45, "along b": 1.47, "along c": 1.47}, "birefringence_at_long_wavelengths": 0.025, "birefringence_at_589_nm": 0.026, "abbe_number": 86, "onset_of_direct_absorption_at_1_per_μm_eV": 8.61, "onset_above_band_gap_eV": 0.16, "onset_of_direct_absorption_at_10_per_μm_eV": 9.24, "direct_absorption_at_589_nm_per_μm": 0, "efficiency_of_an_ideal_solar_cell_0.5_μm_thick_by_direct_absorption_percent": 0.0}, "ground_state": {"method": "r²SCAN", "program": "dft", "energy_above_hull_meV_per_atom": 51, "magnetic_order": "none"}, "notes_on_the_results": {"notes": ["Every transition is moved up by 1.51 eV, which makes the least direct gap 8.45 eV, as in HSE06. That is also its band gap, to within 0.02 eV.", "The transition across r²SCAN's least direct gap, at Γ, is weak: its Kane energy 2|p|²/m is 0.16 eV, as a mean over polarisations (0.00 along a, 0.47 along b and 0.00 along c). The first transition at that point whose mean Kane energy is 1 eV or more lies 0.85 eV higher.", "Some polarisation reaches 1 per μm at 8.56 eV, and at 8.75 eV all of them do, a spread of 0.19 eV. By axis, it is first reached at 8.67 eV along a, 8.56 eV along b and 8.58 eV along c. In between, the strongest absorption falls back to 1.7 per μm, at 8.74 eV.", "Up to 15 eV, the mean ε₂, smoothed by 0.1 eV, has peaks of 1.7 at 9.8 eV and 2.6 at 11.7 eV."]}, "run_times": {"this_property": ["HSE06 single point with band energies (18 atoms, 16 k-points, bands at 3 k-points): 17 s on 16 vCPUs (AMD EPYC).", "r²SCAN single point with independent-particle optics (18 atoms, 4×4×4 k-mesh, 168 bands, k·p interpolation between the k-points): 96 s on 4 vCPUs (Intel Xeon).", "r²SCAN single point with independent-particle optics (18 atoms, 4×4×4 k-mesh, 1 k-point for the optics, 68 empty bands): 30 s on 4 vCPUs (Intel Xeon).", "Together these used 13 vCPU-minutes."]}}